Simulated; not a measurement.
{"formula": "Sc4SbTe3", "space_group": "Cmmm", "property": "Bader charges", "method": {"name": "r²SCAN+rVV10, with Bader's analysis of the density", "program": "our DFT code", "known_error": "In our tests on over 100 crystals, our DFT code's and VASP's mean charges of an element differed by 0.01 e in the median, and by about 0.3 e at most, in perchlorates, where our DFT code's match a calculation with all the electrons."}, "notes": ["Sites are numbered by element in the order of the structure's list, and are given only where an element's atoms differ by 0.05 e or more.", "A Bader charge is not an oxidation state: in a salt it's usually smaller, and in an alloy it also counts how the atoms share the space.", "Our own script averages the atoms' charges, and gives any maximum of the density on a bond between two like atoms of a non-metal or metalloid to those atoms.", "Electrons between the atoms, as in an electride, count as an atom's unless the density has a maximum there.", "The values leave out spin–orbit coupling."], "values": {"mean_charges_e": {"Sc": 1.53, "Sb": -1.79, "Te": -1.45}, "charges_of_unlike_sites_e": {"Te1": -1.41, "Te2": -1.47}, "mean_basin_volumes_Å3": {"Sc": 12.5, "Sb": 37.9, "Te": 38.0}}, "structure": {"cell": {"a": 8.308, "b": 11.735, "c": 4.137}, "sites": [["Sc", "4g", 0.2606, 0, 0], ["Sc", "4j", 0, 0.2563, 0.5], ["Sb", "2c", 0.5, 0, 0.5], ["Te", "2d", 0, 0, 0.5], ["Te", "4e", 0.25, 0.25, 0]], "relaxed_in": "r²SCAN+rVV10", "starting_structure": "a calculated one from the Alexandria database"}, "ground_state": {"method": "r²SCAN+rVV10", "program": "our DFT code", "energy_above_hull_meV_per_atom": 49, "magnetic_order": "none"}, "run_times": {"this_property": ["Our DFT code, r²SCAN+rVV10 single point with Bader charges (8 atoms, 432 k-points): 36 s on 4 vCPUs (AMD EPYC)."]}}